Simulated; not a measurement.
{"material": "amorphous Sn₄₇Ge₃₀In₂₃ oxide", "family": "amorphous oxide semiconductors", "design": {"base": "Sn", "second": "Ge", "second_percent": 30, "third": "In", "third_percent": 23, "fourth": null, "fourth_percent": 0}, "nominal_atomic_percent": {"Ge": 10.4, "In": 7.97, "O": 65.34, "Sn": 16.29}, "method": "One cell of this glass, which learned potentials quenched from the melt and DFT then relaxed. One cell's values scatter about the glass's. Springs kept the hot anions from pairing. So fast a quench leaves more disorder than a real glass has, and the composition may really crystallise or unmix. VASP then calculated the cells in r²SCAN+rVV10 at one k-point, without spin. A cell counts as relaxed if no force is over 0.15 eV/Å. A learned potential proposes how the ions follow a strain or a field, and directions in which it slides are pinned. That can leave one cell's modulus a fifth too high. The moduli are Voigt's averages, an upper bound. Neighbours are counted within 1.32 times the cation's usual distance to its three nearest anions, and their means are over the cations. The mean bond length averages each kind of bond's median. The formation energy is from the elements' crystals and molecules, whose runs had their own cutoff and k-meshes, with no correction. The electrons' responses are plain r²SCAN's. ε∞ is from our DFT code, by perturbation theory on a 3×3×3 mesh, with the cells as VASP had relaxed them. The ions' part of κ is VASP's, with Born charges from a finite field at one k-point. The spectrum is VASP's, of independent electrons on a 3×3×3 mesh, with the empty bands raised by HSE06's shift. Tauc's line is fitted where α is 30,000 to 200,000 per cm, and no gap is given where it ends well below the cells' lowest transitions. The index is at 633 nm, from our DFT code's ε∞, with that spectrum's dispersion.", "check_against_measurements": {"summary": "Against measurements on dense films and bulk glasses of oxides and oxynitrides, this method's mean error, and its root-mean-square error in a change, were: density 1% low and 5% (45 cases); Young's modulus 18% low and 21% (29 cases); index 1% high and 3% (34 cases); dielectric constant κ 3% low and 37% (76 cases); Tauc gap 13% low and 23% (31 cases, and 1 with no value). Over amorphous materials of all sorts, they were 1% high and 2% for 50 bond lengths, and 1% high and 13% for 53 coordination numbers. No formation energy or thermal conductivity was compared. Those cases had ε∞ from VASP's finite field at one k-point, so the index and κ with our DFT code's ε∞ haven't been compared with measurements.", "properties": {"density": {"bar": "met", "least_change_taken_as_resolved": "12%"}, "Young's modulus": {"bar": "missed, with an error in a change of 21% (23% among films), against a bar of 11% and 64% for predicting no change", "least_change_taken_as_resolved": "26%"}, "refractive index": {"bar": "missed, with an error in a change of 4.1% among films, against a bar of 3.5% and 19% for predicting no change", "least_change_taken_as_resolved": "7%"}, "dielectric constant κ": {"bar": "missed, with an error in a change of 37% (45% among films), against a bar of 15% and 90% for predicting no change", "least_change_taken_as_resolved": "57%"}, "mean bond length": {"bar": "missed, with an error in a change of 2.7% among films, against a bar of 2% and 22% for predicting no change", "least_change_taken_as_resolved": "4%"}, "mean coordination number": {"bar": "missed, with an error in a change of 13% (15% among films), against a bar of 10% and 69% for predicting no change", "least_change_taken_as_resolved": "17%"}}}, "atoms_in_the_cell": {"Ge": 10, "In": 8, "O": 66, "Sn": 17}, "density_g_per_cm3": 5.821, "youngs_modulus_gpa": 90.266, "mean_coordination": 5.257, "mean_bond_length_angstrom": 2.02, "formation_energy_ev_per_atom": -1.726, "static_dielectric_constant": 12.172, "refractive_index": 2.002, "bulk_modulus_gpa": 79.154, "shear_modulus_gpa": 34.454, "electronic_dielectric_constant": 3.846, "hse06_gap_between_levels_at_gamma_ev": 2.778, "failures": [], "structure_from_the_learned_potential": {"cubic_cell_side_angstrom": 11.086, "positions_angstrom": {"Ge": [[7.813, 8.688, 7.657], [6.433, 4.753, 10.272], [1.239, 7.439, 0.595], [5.495, 10.666, 2.708], [3.262, 8.584, 2.229], [3.817, 0.35, 9.494], [8.673, 1.233, 7.233], [2.258, 2.657, 3.344], [4.35, 8.212, 5.06], [5.683, 7.763, 9.76]], "In": [[2.589, 8.876, 8.0], [4.116, 5.958, 7.41], [1.134, 10.943, 0.727], [7.306, 1.865, 4.392], [0.965, 6.678, 5.945], [9.199, 2.387, 10.604], [9.638, 9.826, 5.096], [0.499, 4.16, 1.128]], "O": [[1.671, 10.336, 6.601], [8.469, 5.448, 6.055], [8.754, 3.456, 4.061], [7.025, 10.567, 1.898], [9.42, 8.954, 8.282], [4.153, 7.519, 8.894], [1.979, 4.32, 8.817], [10.724, 5.859, 4.456], [2.13, 9.933, 2.421], [0.364, 2.148, 7.659], [3.145, 7.544, 6.279], [4.897, 4.729, 8.981], [1.307, 1.504, 2.351], [2.986, 7.728, 0.751], [4.103, 10.361, 8.135], [7.266, 0.817, 6.263], [5.834, 9.311, 10.514], [9.919, 5.29, 1.677], [9.753, 6.388, 9.521], [6.067, 5.938, 6.632], [4.539, 1.484, 6.746], [7.088, 7.481, 8.688], [8.834, 0.466, 3.862], [2.622, 10.55, 10.379], [9.071, 8.673, 3.463], [7.408, 4.072, 8.956], [0.681, 7.449, 2.232], [3.985, 2.967, 3.466], [8.012, 6.089, 3.291], [7.698, 4.085, 0.325], [6.917, 10.182, 8.028], [0.492, 8.75, 10.74], [8.177, 8.341, 5.953], [9.19, 7.877, 1.037], [2.348, 1.918, 5.042], [10.929, 2.456, 4.87], [4.913, 9.062, 2.396], [6.781, 2.844, 2.558], [0.294, 8.457, 5.09], [0.345, 11.041, 4.409], [6.058, 6.382, 10.829], [4.629, 0.76, 1.729], [1.405, 4.114, 2.981], [5.372, 0.947, 10.088], [1.279, 7.207, 8.052], [9.823, 2.701, 1.632], [10.409, 10.841, 1.803], [8.805, 2.964, 6.793], [8.693, 9.936, 10.743], [10.699, 3.774, 10.031], [2.91, 7.849, 3.814], [5.598, 8.875, 6.224], [3.759, 9.947, 4.91], [6.183, 3.376, 5.51], [1.149, 5.877, 10.918], [0.019, 1.109, 10.514], [3.289, 4.568, 6.187], [5.461, 7.141, 4.218], [9.934, 0.189, 6.607], [5.157, 3.668, 0.122], [0.056, 5.049, 6.958], [2.094, 3.098, 0.154], [3.082, 1.939, 9.115], [5.813, 0.277, 4.285], [8.413, 1.185, 8.948], [7.58, 1.275, 0.202]], "Sn": [[7.194, 6.724, 5.059], [9.672, 8.233, 10.137], [1.792, 9.65, 4.538], [5.926, 2.025, 0.971], [8.319, 4.211, 2.263], [10.452, 1.382, 3.101], [0.795, 1.059, 6.129], [10.028, 4.202, 5.462], [7.158, 4.272, 7.025], [3.505, 3.793, 10.017], [7.088, 10.86, 9.95], [1.055, 2.407, 9.447], [5.379, 10.851, 6.372], [9.934, 6.909, 2.845], [4.161, 2.964, 5.495], [0.343, 5.552, 8.956], [8.765, 9.734, 1.742]]}}, "structure_relaxed_by_dft": {"cubic_cell_side_angstrom": 11.042, "positions_angstrom": {"Ge": [[7.765, 8.652, 7.636], [6.409, 4.744, 10.249], [1.232, 7.407, 0.578], [5.435, 10.607, 2.709], [3.252, 8.51, 2.222], [3.809, 0.349, 9.4], [8.656, 1.226, 7.208], [2.281, 2.641, 3.302], [4.332, 8.152, 5.039], [5.634, 7.745, 9.757]], "In": [[2.531, 8.87, 8.048], [4.082, 5.942, 7.4], [1.129, 10.868, 0.688], [7.284, 1.853, 4.371], [1.013, 6.636, 5.908], [9.132, 2.414, 10.548], [9.61, 9.775, 5.096], [0.499, 4.138, 1.124]], "O": [[1.676, 10.302, 6.582], [8.445, 5.43, 6.042], [8.724, 3.44, 4.05], [6.967, 10.546, 1.888], [9.377, 8.94, 8.253], [4.107, 7.499, 8.884], [1.992, 4.33, 8.772], [10.704, 5.834, 4.434], [2.15, 9.89, 2.388], [0.363, 2.154, 7.618], [3.12, 7.528, 6.274], [4.897, 4.698, 8.94], [1.321, 1.49, 2.312], [2.986, 7.68, 0.725], [4.106, 10.308, 8.051], [7.262, 0.789, 6.225], [5.782, 9.305, 10.494], [9.894, 5.277, 1.682], [9.696, 6.361, 9.489], [6.042, 5.921, 6.638], [4.545, 1.493, 6.735], [7.055, 7.452, 8.696], [8.801, 0.448, 3.825], [2.565, 10.469, 10.207], [9.016, 8.645, 3.462], [7.394, 4.03, 8.946], [0.686, 7.447, 2.222], [4.012, 2.957, 3.437], [7.974, 6.065, 3.282], [7.693, 4.114, 0.334], [6.862, 10.146, 8.004], [0.493, 8.724, 10.674], [8.154, 8.296, 5.937], [9.147, 7.853, 1.042], [2.362, 1.895, 5.005], [10.896, 2.443, 4.84], [4.909, 8.981, 2.408], [6.747, 2.842, 2.556], [0.296, 8.411, 5.068], [0.354, 10.993, 4.377], [6.003, 6.363, 10.827], [4.548, 0.736, 1.725], [1.439, 4.114, 2.959], [5.334, 0.961, 10.047], [1.244, 7.191, 8.034], [9.784, 2.694, 1.622], [10.38, 10.779, 1.787], [8.783, 2.956, 6.777], [8.638, 9.909, 10.713], [10.649, 3.766, 9.97], [2.882, 7.786, 3.806], [5.604, 8.824, 6.166], [3.755, 9.903, 4.877], [6.168, 3.375, 5.495], [1.145, 5.839, 10.87], [0.01, 1.1, 10.463], [3.265, 4.574, 6.131], [5.42, 7.048, 4.202], [9.923, 0.187, 6.585], [5.13, 3.651, 0.14], [0.073, 5.019, 6.929], [2.095, 3.075, 0.155], [3.071, 1.944, 9.056], [5.77, 0.289, 4.272], [8.383, 1.174, 8.919], [7.531, 1.299, 0.215]], "Sn": [[7.158, 6.693, 5.051], [9.611, 8.208, 10.102], [1.792, 9.608, 4.516], [5.865, 2.003, 1.001], [8.284, 4.211, 2.265], [10.425, 1.371, 3.073], [0.808, 1.058, 6.098], [10.003, 4.184, 5.443], [7.136, 4.257, 7.019], [3.497, 3.777, 9.974], [7.05, 10.836, 9.918], [1.049, 2.399, 9.405], [5.365, 10.801, 6.345], [9.9, 6.897, 2.842], [4.15, 2.96, 5.471], [0.331, 5.534, 8.912], [8.713, 9.716, 1.75]]}}, "run_times": ["r²SCAN response to a field in our DFT code, 4 runs (98 to 101 atoms): 26 to 32 s each on one H100."]}